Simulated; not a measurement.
{"formula": "Na3PaNp2S6", "space_group": "C2/m", "property": "electric field gradients and quadrupole couplings", "method": {"name": "r²SCAN", "program": "dft", "known_error": "In our tests on 74 crystals, none a known magnet or with a U, 83 quadrupole couplings lay typically 10% from the measured ones, but small ones can be far off, and in four salts with nearly degenerate d orbitals Fe's Mössbauer splittings were mostly 1.6 to 3 times too large."}, "notes": ["The gradients are for atoms at rest. Vzz is the tensor's principal value of largest size. A coupling is the size of eQVzz/h, for the isotope's tabulated quadrupole moment Q (Stone, IAEA, INDC(NDS)-0833, 2021). A site's number counts its element's sites in the structure's order.", "Spin–orbit coupling is left out, which can move the gradients at and beside Pa and Np. In our tests it moved some heavy elements' by next to nothing, and Bi's in Bi₂Se₃ by over half.", "The gradients are those of the magnetic state, whose order, uneven filling of the orbitals or slight distortion can give a site a gradient or an asymmetry that the structure's symmetry forbids. Where it makes a site's atoms differ, the largest is given. An NQR line leaves out the hyperfine field of that order, which would split it.", "The remaining notes are on the crystal's structure and ground state.", "Few compounds of Pa have been made, so a missing competing phase is likelier than usual.", "A partly filled 5f shell has several states in r²SCAN, and a calculation can end in one that is up to 0.1 eV per atom above the lowest, with another gap and another ranking of the magnetic orders.", "The ground state's moments on protactinium and neptunium are the spins alone, without the orbital moments that spin–orbit coupling brings. The real moments on protactinium and neptunium, and their order, may be quite different, or they may vanish.", "r²SCAN puts the filled 5f levels of protactinium and neptunium too high and the empty ones too low, which can close a gap, and then makes its magnetic order unreliable.", "r²SCAN can give a metal moments that are too large, or that the real one lacks, and can choose the wrong order."], "caution": "Some of these results are doubtful; see the notes after them.", "structure": {"cell": {"a": 7.017, "b": 12.136, "c": 7.071, "beta": 109.12}, "sites": [["Na", "2a", 0, 0, 0], ["Na", "4g", 0, 0.3328, 0], ["Pa", "2d", 0, 0.5, 0.5], ["Np", "4h", 0, 0.1682, 0.5], ["S", "4i", 0.2512, 0, 0.7336], ["S", "8j", 0.2436, 0.3369, 0.7363]], "relaxed_in": "r²SCAN", "starting_structure": "a calculated one from the Alexandria database"}, "values": {"sites": {"Na1": {"Vzz_1e21_V_per_m2": 0.23, "asymmetry": 0.63, "Vzz_axis": "towards a neighbouring S", "isotope": "23Na", "quadrupole_coupling_size_MHz": 0.581, "highest_NQR_line_MHz": 0.309}, "Na2": {"Vzz_1e21_V_per_m2": -0.14, "asymmetry": 0.1, "Vzz_axis": "along c", "isotope": "23Na", "quadrupole_coupling_size_MHz": 0.358, "highest_NQR_line_MHz": 0.179}, "Pa": {"Vzz_1e21_V_per_m2": null}, "Np": {"Vzz_1e21_V_per_m2": null}, "S1": {"Vzz_1e21_V_per_m2": -0.66, "asymmetry": 0.76, "isotope": "33S", "quadrupole_coupling_size_MHz": 1.1, "highest_NQR_line_MHz": 0.602}, "S2": {"Vzz_1e21_V_per_m2": -0.37, "asymmetry": 0.81, "isotope": "33S", "quadrupole_coupling_size_MHz": 0.628, "highest_NQR_line_MHz": 0.346}}}, "ground_state": {"method": "r²SCAN", "program": "dft", "energy_above_hull_meV_per_atom": 22, "magnetic_order": "ferromagnetic"}, "notes_on_the_results": {"notes": ["In 10²¹ V/m², Vzz comes out as +7.11 (asymmetry 0.75) at Pa and +9.51 (asymmetry 0.44) at Np. That isn't given as a value, since the f shell may be partly filled, and this calculation can't be relied on for which of its orbitals are filled.", "At S1 and S2, a coarser mesh of k-points may change the gradient by up to a quarter, or by 0.04 × 10²¹ V/m² where it is small.", "Where the asymmetry is near 1, Vzz's sign and axis say little."]}, "run_times": {"this_property": ["r²SCAN single point with electric field gradients, 2 runs (12 atoms, spin-polarised): 3.5 min (288 k-points) and 5.2 min (9×9×9 k-mesh) on 16 vCPUs (Intel Xeon)."]}}